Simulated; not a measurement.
{"formula": "LiNbO3", "space_group": "P2_1/c", "property": "band gap", "method": {"name": "HSE06, without phonons or spin–orbit coupling, but for the values that name the coupling", "program": "dft"}, "notes": ["HSE06's band edges were sought on its k-mesh, at points where the ground state's bands lie at or near their edges, and where its own levels pointed to a narrower gap. So a place that symmetry doesn't fix is usually taken from those bands, and is only rough.", "Coordinates of k are in the reciprocal axes of the conventional cell.", "The remaining notes are on the crystal's structure and ground state.", "A real form can lie above another if it is made at high pressure or temperature. DFT can also misrank two forms, as r²SCAN puts rutile above anatase, and hcp Co above bcc."], "values": {"band_gap_eV": 4.89, "gap_type": "indirect", "valence_top_at": "near k = (0.07, 0, 0.33)", "conduction_bottom_at": "zone-boundary point k = (0.5, 0, 0)", "least_direct_gap_eV": 4.95, "least_direct_gap_at": "Γ", "band_gap_with_spin_orbit_eV": 4.89}, "measured": ["Measured on LiNbO3 (R3c): band gap 4.0 eV (approximate value).", "Measured on LiNbO3 (R3c): band gap 4.19 eV (ultraviolet reflectivity).", "Measured on LiNbO3 (R3c): optical gap 3.81 eV (powder, direct allowed Tauc fit, UV-Visible Tauc plot).", "Measured on LiNbO3 (R3c): smallest direct gap 4.0 eV (single crystal, 298 K, direct transition).", "Measured on LiNbO3 (R3c): smallest direct gap 3.8 eV (single crystal, optical absorption)."], "structure": {"cell": {"a": 6.2, "b": 8.199, "c": 9.443, "beta": 90.13}, "sites": [["Li", "4e", 0.0185, 0.1861, 0.4812], ["Li", "4e", 0.274, 0.1146, 0.731], ["Nb", "4e", 0.2376, 0.0011, 0.2429], ["Nb", "4e", 0.4978, 0.6979, 0.4984], ["O", "4e", 0.0097, 0.0308, 0.6604], ["O", "4e", 0.1984, 0.1592, 0.0977], ["O", "4e", 0.2315, 0.687, 0.6046], ["O", "4e", 0.3184, 0.1932, 0.3656], ["O", "4e", 0.434, 0.6313, 0.8749], ["O", "4e", 0.4372, 0.514, 0.3697]], "relaxed_in": "r²SCAN", "starting_structure": "a calculated one from the Alexandria database"}, "ground_state": {"method": "r²SCAN", "program": "dft", "energy_above_hull_meV_per_atom": 29, "band_gap_eV": 3.84, "magnetic_order": "none"}, "notes_on_the_results": {"notes": ["Spin–orbit coupling doesn't change the gap in r²SCAN on this structure, and so is taken not to change HSE06's.", "The remaining notes are on the crystal's structure and ground state.", "The crystal lies 29 meV per atom above another structure of this formula, a measured one (COD 2101175) in space group R3c."], "on_the_method": {"known_error": "In our tests on 35 oxides of early transition metals to which it gave over 4 eV, HSE06's gap was always wider than the measured one, mostly an edge of absorption, by 1.0 eV on average."}}, "run_times": {"this_property": ["HSE06 single point with band energies (40 atoms, 12 k-points, bands at 8 k-points): 39 s on 16 vCPUs (AMD EPYC).", "r²SCAN+SOC single point with band energies (40 atoms, 24 k-points, with a search for the band edges over many further k-points): 29 s on 16 vCPUs (AMD EPYC).", "Together these used 18 vCPU-minutes.", "Of these, the runs added for a study of the band edges with spin–orbit coupling (methods run: r²SCAN+SOC) used 7.7 vCPU-minutes.", "A calculation may also rest on runs that weren't added for it."]}}